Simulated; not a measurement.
{"formula": "Li2CrO3", "space_group": "C2/c", "property": "magnetic ground state among collinear orders", "method": {"name": "r²SCAN+U (U = 1 eV on Cr)", "program": "dft", "known_error": "On oxides and halides with a U in our tests, it told rightly whether a magnet has a net moment or is an antiferromagnet in 158 of 184, missed measured ordered moments by 0.3 μB on average, and gave an order to 10 of 11 that really have none. Its competing phases and elements may have used any of our builds. Put on one zero, their energies agreed within 0.13 meV per atom in nine of ten, but about one magnetic run in fifty ended in another state."}, "notes": ["The moments are spins alone, and a site's is that within a sphere whose radius is about 0.4 of its atom's shortest bond.", "In our tests on oxides, the gap in r²SCAN with a U missed measured ones by 0.5 eV on average, and was about as often too wide as too narrow."], "caution": "Some of these results are doubtful; see the notes after them.", "structure": {"cell": {"a": 8.939, "b": 5.741, "c": 5.269, "beta": 118.68}, "sites": [["Li", "8f", 0.1606, 0.0792, 0.077], ["Cr", "4e", 0, 0.414, 0.25], ["O", "4e", 0, 0.1116, 0.25], ["O", "8f", 0.1495, 0.4321, 0.0682]], "relaxed_in": "r²SCAN+U (U = 1 eV on Cr)", "starting_structure": "a calculated one from the Materials Project"}, "values": {"magnetic_order": "antiferromagnetic", "kind_of_order_is_decided_in_this_method": true, "net_moment_μB_per_formula_unit": 0.0, "site_moments_μB": {"Cr": [1.57, -1.57]}, "list_of_orders": [{"order": "the ground state's order (spins opposed in none of the Cr–Cr pairs at 2.81 Å, all at 4.38 Å, none at 5.27 Å and all at 5.31 Å)", "energy_meV_per_magnetic_atom": -1.8}, {"order": "spins opposed in none of the Cr–Cr pairs at 2.81 Å, half at 4.38 Å, none at 5.27 Å and half at 5.31 Å", "energy_meV_per_magnetic_atom": -0.2}, {"order": "parallel spins", "energy_meV_per_magnetic_atom": 0}, {"order": "spins opposed in half of the Cr–Cr pairs at 2.81 Å, all at 4.38 Å, all at 5.27 Å and half at 5.31 Å", "energy_meV_per_magnetic_atom": 14.1}, {"order": "spins opposed in all of the Cr–Cr pairs at 2.81 Å, half at 4.38 Å, none at 5.27 Å and half at 5.31 Å", "energy_meV_per_magnetic_atom": 30}]}, "ground_state": {"method": "r²SCAN+U", "program": "dft", "energy_above_hull_meV_per_atom": 3}, "notes_on_the_results": {"notes": ["By their coarse meshes of k-points, the list's energies can be several meV off.", "Spins are parallel out to 2.81 Å, and opposed in all of the Cr–Cr pairs at 4.38 Å and in none at 5.27 Å. The spins form alternating (100) layers, 3.9 Å apart.", "This is the lowest state found from 11 collinear starts. The list's distances and energies, per Cr, are from rougher runs with fewer k-points, on the structure relaxed from parallel spins. With the full k-points, and relaxed only where that promised a gain, this state lies 1.8 meV per Cr below parallel spins. Relaxing this order promised next to no gain, so its structure is the one to which the parallel start relaxed. The list leaves out further states, from +14.3 up.", "The electrons with a U may settle in several states, and this is the lowest that a search found in this cell."]}}